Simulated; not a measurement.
{"formula": "Zr3Te", "space_group": "I-4", "property": "pair of antisites", "of": {"defect": "Te and Zr on each other's sites", "charge": 0}, "method": {"name": "r²SCAN supercell, relaxed in a fixed cell", "program": "dft", "known_error": "It wasn't checked against measurement; in seven tests a larger cell changed it by up to 0.34 eV, and may change it by more where the two atoms aren't neighbours or leave their sites."}, "notes": ["Two nearby atoms of unlike elements, from among Te and Zr, were exchanged in a supercell of 48 atoms that repeats every 11.4 Å, and all atoms were relaxed in the fixed cell.", "An element's sites are numbered in the order in which the structure lists them.", "The values leave out spin–orbit coupling."], "values": {"energy_to_exchange_two_nearby_atoms_eV": 2.13}, "structure": {"cell": {"a": 11.391, "c": 5.665}, "sites": [["Zr", "8g", 0.0196, 0.1414, 0.2278], ["Zr", "8g", 0.0823, 0.6031, 0.0386], ["Zr", "8g", 0.1856, 0.7172, 0.487], ["Te", "8g", 0.0329, 0.2113, 0.7265]], "relaxed_in": "r²SCAN", "starting_structure": "a calculated one from the Materials Project"}, "ground_state": {"method": "r²SCAN", "program": "dft", "energy_above_hull_meV_per_atom": 0, "magnetic_order": "none"}, "notes_on_the_results": {"notes": ["The cheapest pair is Te–Zr2 (2.90 Å), whose exchange takes 2.13 eV.", "The mean distance to the atoms that were nearest to each site goes from 2.97 to 3.10 Å with Zr on Te's site (8 Zr and 1 Te, which end at 2.85 to 3.45 Å) and from 3.08 to 2.97 Å with Te on Zr2's site (5 Zr and 1 Te, which end at 2.82 to 3.35 Å). The only distance that shortens by 0.4 Å or more, to under 3.6 Å, is Te–Zr, from 3.54 to 3.14 Å. Besides, 1 Te and 1 Zr move by 0.7 to 0.8 Å.", "A learned potential (PET-OMat) gave DFT its first guesses, and found no other low minimum by pushing the atoms around this pair, leaving aside any in which it goes back. Also relaxed: Te–Zr2 (3.05 Å), 0.08 eV higher; Te–Zr3 (2.90 Å), 0.52 eV higher; Te–Zr3 (2.95 Å), 0.54 eV higher; Te–Zr3 (3.11 Å), 0.63 eV higher; Te–Zr1 (2.95 Å), 0.69 eV higher; Te–Zr1 (2.94 Å), 0.69 eV higher. Further pairs were relaxed only with that potential, which puts Te–Zr1 (2.96 Å) and Te–Zr1 (2.92 Å) higher, though it can misrank them."]}, "run_times": {"this_property": ["The learned potential PET-OMat, relaxations of a supercell with an antisite pair (48 atoms, 9 defect positions): 39 s on 16 vCPUs (AMD EPYC).", "r²SCAN relaxation in a fixed cell, 8 runs (48 atoms, 16 k-points): from 57 s to 78 s (both of those: 5 steps) on 16 vCPUs (AMD EPYC), summing to 8.8 min.", "r²SCAN single point, 17 runs: from 31 s (16 atoms, 375 k-points) to 4.1 min (48 atoms, 16 k-points, spin-polarised) on 16 vCPUs (AMD EPYC), summing to 42 min.", "r²SCAN single point (16 atoms, 48 k-points): 15 s on 4 vCPUs (AMD EPYC).", "Together these used 14 vCPU-hours.", "Its runs, timed or not, include those on the perfect crystal."]}}